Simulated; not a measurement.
{"formula": "CaCr4(PO4)4", "space_group": "P1", "property": "band gap", "method": {"name": "HSE06, without phonons or spin–orbit coupling", "program": "dft", "known_error": "In our tests on 44 magnetic insulators of 3d metals, HSE06 missed the measured gap, mostly an edge of absorption, by 0.7 eV on average, and was usually too wide."}, "notes": ["Coordinates of k are in the reciprocal axes of the conventional cell.", "The remaining notes are on the crystal's structure and ground state.", "r²SCAN+U can choose the wrong magnetic order, or give one to a crystal that really has none."], "values": {"band_gap_eV": 2.19, "gap_type": "direct", "valence_top_at": "zone-boundary point k = (0.5, 0.5, 0.5)", "conduction_bottom_at": "zone-boundary point k = (0.5, 0.5, 0.5)", "least_direct_gap_eV": 2.19, "sizes_of_the_largest_moments_within_atomic_spheres_μB": {"Cr": 3.08}}, "structure": {"cell": {"a": 5.5, "b": 6.345, "c": 9.272, "alpha": 76.23, "beta": 82.15, "gamma": 78.3}, "sites": [["Ca", "1a", 0.0188, -0.0084, 0.0037], ["Cr", "1a", 0.0778, 0.4803, 0.0365], ["Cr", "1a", 0.2644, 0.5852, 0.4144], ["Cr", "1a", 0.6192, 0.2815, 0.2408], ["Cr", "1a", 0.8066, 0.3785, 0.6111], ["P", "1a", 0.138, 0.1399, 0.3616], ["P", "1a", 0.2491, 0.2858, 0.7293], ["P", "1a", 0.6364, 0.587, 0.9134], ["P", "1a", 0.7413, 0.7222, 0.2857], ["O", "1a", 0.057, 0.1324, 0.7365], ["O", "1a", 0.1161, 0.4977, 0.6257], ["O", "1a", 0.1386, 0.1934, 0.1867], ["O", "1a", 0.2066, 0.8972, 0.4161], ["O", "1a", 0.2405, 0.3041, 0.8936], ["O", "1a", 0.3308, 0.2633, 0.3975], ["O", "1a", 0.3656, 0.6622, 0.9746], ["O", "1a", 0.5152, 0.2178, 0.6689], ["O", "1a", 0.5443, 0.6089, 0.2438], ["O", "1a", 0.6451, 0.5451, 0.7605], ["O", "1a", 0.6953, 0.9692, 0.2167], ["O", "1a", 0.7619, 0.3663, 0.023], ["O", "1a", 0.7439, 0.6643, 0.4541], ["O", "1a", 0.8254, 0.7331, 0.9257], ["O", "1a", 0.8827, 0.2387, 0.4317], ["O", "1a", 0.9986, 0.6379, 0.2032]], "relaxed_in": "r²SCAN+U (U = 1 eV on Cr)", "starting_structure": "a calculated one from the Materials Project"}, "ground_state": {"method": "r²SCAN+U", "program": "dft", "energy_above_hull_meV_per_atom": 96, "band_gap_eV": 0.91, "magnetic_order": "ferrimagnetic"}, "notes_on_the_results": {"notes": ["Both edges belong to the spin of the positive moments.", "The conduction bands are as low at the zone-boundary point k = (0.5, 0.5, 0), to within 0.01 eV."]}, "run_times": {"this_property": ["HSE06 single point with band energies (25 atoms, 24 k-points, bands at 4 k-points, spin-polarised): 81 s on 16 vCPUs (AMD EPYC)."]}}